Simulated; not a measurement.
{"formula": "BaCa4Au2", "space_group": "P2_1/m", "property": "orbital make-up of the electronic states", "method": {"name": "r²SCAN, with Löwdin's projections of the states", "program": "our DFT code", "known_error": "In our tests on 61 crystals, our DFT code and VASP agreed within 0.05 eV on a centre and 1 point on a share nine times in ten, but another choice of orbitals often changes a share by 10 to 60% of itself, and typically moves a centre by 0.1 eV, or by 0.3 for an early metal's d and 0.7 for a metal's p."}, "notes": ["Our DFT code projects the states on free atoms' orbitals, made orthogonal by Löwdin's method, and our own script averages over energy, so counts and shares are approximate.", "A shell's centre is the mean energy of the middle 80% of its filled states, over all its element's atoms, and its marks are the means around their 10% and 90% points. Its count includes its share of the bonds, so a formally empty shell has one too.", "Energies are from the Fermi level, and states are counted down to −12 eV, or −17 for Ba 5p. A shell may have gaps between its marks, so its centre is a mean and needn't be a level. Weight in a distant band can pull a mark far out, and the centre too.", "Densities of states are of both spins, and are converged to about 5%, except beside narrow peaks and in dips. Those at the Fermi level are averaged over about 0.1 eV, so beside a steep edge they take in its tail.", "The rest of the states lies in shells that aren't named, such as most elements' outer s, or in no orbital, as between the atoms. Most metals' empty p shells aren't projected on, so their neighbours' counts and shares take in part of that weight.", "The empty d shells of Ba and Ca are projected on for the shares, and not for the counts.", "The d shells of Ba and Ca are wide enough to take in part of the neighbours' states, so their weight at the Fermi level can be too high.", "These states are calculated without spin–orbit coupling, which would split Au 5d and Ba 5p."], "structure": {"cell": {"a": 8.221, "b": 6.875, "c": 9.124, "beta": 113.16}, "sites": [["Ba", "2e", 0.0093, 0.25, 0.3406], ["Ca", "2e", 0.3376, 0.25, 0.7744], ["Ca", "2e", 0.6159, 0.25, 0.4863], ["Ca", "4f", 0.2486, 0, 0.0783], ["Au", "2e", 0.5851, 0.25, 0.1283], ["Au", "2e", 0.9799, 0.25, 0.7957]], "relaxed_in": "r²SCAN", "starting_structure": "a calculated one from the Alexandria database"}, "values": {"filled_shells": {"Ba 5p": {"electrons_per_atom": 6.0, "centre_eV": -14.52, "lower_mark_eV": -14.6, "upper_mark_eV": -14.4}, "Au 5d": {"electrons_per_atom": 9.8, "centre_eV": -4.8, "lower_mark_eV": -5.0, "upper_mark_eV": -4.6}}, "states_at_the_fermi_level_per_eV_per_atom": 0.87, "mean_states_per_eV_per_atom_in_ranges_from_the_fermi_level": {"−1.5 to 0 eV": 0.53, "−0.3 to 0 eV": 0.69, "0 to 0.3 eV": 1.01, "0 to 1.5 eV": 1.21}, "shares_at_the_fermi_level_percent": {"Ca 3d": 42, "Ba 5d": 22, "Au 5d": 1, "the rest": 35}, "states_at_the_fermi_level_per_eV_per_atom_of_its_element": {"Ba 5d": 1.32, "Ca 3d": 0.63, "Au 5d": 0.046}}, "ground_state": {"method": "r²SCAN", "program": "our DFT code", "energy_above_hull_meV_per_atom": 60, "magnetic_order": "none"}, "notes_on_the_results": {"notes": ["Within 1.5 eV of the Fermi level the density of states, per eV and atom and averaged over about 0.1 eV, is highest (1.42) at +1.30 eV. Within 1.5 eV of the Fermi level it is lowest (0.42) at −0.60 eV."]}, "run_times": {"this_property": ["Our DFT code, r²SCAN single point with density of states, 2 runs (14 atoms, 5×5×5 k-mesh, 720-point k-mesh for the density of states): 68 to 81 s each on 16 vCPUs (AMD EPYC).", "Of these, the runs added for the analysis of the shells (methods run: r²SCAN) used 18 vCPU-minutes.", "Of these, the runs added for the analysis of the Fermi level (methods run: r²SCAN) used 22 vCPU-minutes.", "A calculation may also rest on runs that weren't added for it."]}}